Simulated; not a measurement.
{"formula": "Ti", "space_group": "P6_3/mmc", "property": "the elastic constants, and the bulk, shear and Young's moduli", "method": {"name": "small strains, starting from the crystal as relaxed in PBE", "program": "our DFT code", "run_in": "PBE", "as_run": ["Our DFT code strained the relaxed crystal, in PBE."], "in_general": "The cell is strained slightly along each independent direction, its atoms are relaxed, and the elastic constants are read from the stresses, in the ground state's own method and magnetic order. The moduli are Hill's means for a dense polycrystal at 0 K. They say how a perfect crystal gives at first, and nothing of when it yields or breaks. Our DFT code, VASP or ABINIT gives the forces and stresses, and our own scripts fit the constants to them. Outside our DFT code they also relax the atoms, and they correct VASP's stress for its cutoff."}, "notes": ["Our DFT code strained the relaxed crystal, in PBE."], "structure": {"cell": {"a": 2.939, "c": 4.65}, "sites": [["Ti", "2c", "1/3", "2/3", 0.25]], "relaxed_in": "PBE", "starting_structure": "a measured one from the Crystallography Open Database"}, "values": {"bulk_modulus_in_GPa": 112, "shear_modulus_in_GPa": 48, "Young's_modulus_in_GPa": 125}, "notes_on_the_results": {"notes": ["Elastic constants in GPa (atoms relaxed under strains of about 2%, x along a and y in the plane of a and b): C₁₁ = 177, C₁₂ = 81.3, C₁₃ = 76.0, C₃₃ = 188, C₄₄ = 44.1.", "A polycrystal, by Hill's mean: bulk modulus 112 GPa, shear modulus 47.6 GPa, Young's modulus 125 GPa, Poisson's ratio 0.31."]}, "run_times": {"this_calculation": ["Our DFT code, PBE relaxation in a fixed cell for the elastic constants, 2 runs (2 atoms, 14,112 k-points, 1 step): 4 s each on 4 vCPUs (AMD EPYC).", "Our DFT code, PBE relaxation in a fixed cell for the elastic constants, 2 runs (2 atoms, 14,112 k-points, 3 steps): 12 to 31 s each on 16 vCPUs.", "Together these used 12 vCPU-minutes."]}}